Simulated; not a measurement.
{"formula": "ZnGeSb2", "space_group": "I-42d", "property": "shifts of the vibrations at Γ with pressure", "method": {"name": "harmonic modes at Γ, from force constants by displacements in r²SCAN+rVV10, in cells with 1% less and more volume, with the shape and atoms relaxed", "program": "The DFT code, with our own scripts for the modes and their slopes", "known_error": "In our tests on 14 insulators without moments, half of 62 measured slopes, all under 10 cm⁻¹ per GPa, were met within 0.4, and nine in ten within 1.1."}, "notes": ["A Grüneisen parameter is −d ln ν/d ln V, and a slope is that times the frequency over the bulk modulus, both at zero pressure and 0 K.", "In our tests, two codes' Grüneisen parameters differed by up to 0.15 for lines above 170 cm⁻¹, and mostly by up to 0.4 for those from 90 to 150, and none under 90 was compared. For a line near 90 cm⁻¹ that pressure softens fast, they were −5.9 and −4.4.", "Polar modes are taken at their transverse frequencies.", "The values leave out spin–orbit coupling.", "The remaining notes are on the crystal's structure and ground state.", "With spin–orbit coupling a gap in r²SCAN+rVV10 is usually too narrow, so it needn't be nearer the real one than the gap without."], "caution": "The crystal's structure or ground state is in some doubt; see the notes after the results.", "values": {"highest_mode_slope_cm-1_per_GPa": 4.9, "highest_mode_gruneisen_parameter": 1.19, "least_gruneisen_parameter_of_modes_from_50_cm-1": -2.0, "modes": [{"frequency_cm-1": 52, "symmetry": "E", "allowed_in": "Raman and infrared", "gruneisen_parameter": -2.0, "slope_cm-1_per_GPa": -1.9, "kinetic_energy_and_motion": "Sb 59%, Zn 28%"}, {"frequency_cm-1": 78, "symmetry": "E", "allowed_in": "Raman and infrared", "gruneisen_parameter": -0.3, "slope_cm-1_per_GPa": -0.4, "kinetic_energy_and_motion": "Sb 65%, Ge 20%"}, {"frequency_cm-1": 78, "symmetry": "B2", "allowed_in": "Raman and infrared", "gruneisen_parameter": 0.0, "slope_cm-1_per_GPa": 0.0, "kinetic_energy_and_motion": "Sb 52%, Zn 28%, Ge 20%"}, {"frequency_cm-1": 81, "symmetry": "B1", "allowed_in": "Raman", "gruneisen_parameter": -0.1, "slope_cm-1_per_GPa": -0.2, "kinetic_energy_and_motion": "Sb 53%, Zn 30%, Ge 17%"}, {"frequency_cm-1": 141, "symmetry": "A2", "allowed_in": "neither Raman nor infrared", "gruneisen_parameter": 1.4, "slope_cm-1_per_GPa": 3.5, "kinetic_energy_and_motion": "Sb 100%"}, {"frequency_cm-1": 141, "symmetry": "A1", "allowed_in": "Raman", "gruneisen_parameter": 1.3, "slope_cm-1_per_GPa": 3.4, "kinetic_energy_and_motion": "Sb 100%"}, {"frequency_cm-1": 159, "symmetry": "A2", "allowed_in": "neither Raman nor infrared", "gruneisen_parameter": 1.3, "slope_cm-1_per_GPa": 3.7, "kinetic_energy_and_motion": "Sb 100%"}, {"frequency_cm-1": 170, "symmetry": "E", "allowed_in": "Raman and infrared", "gruneisen_parameter": 1.62, "slope_cm-1_per_GPa": 5.0, "kinetic_energy_and_motion": "Zn 75%, Ge 19%; stretches Zn–Sb"}, {"frequency_cm-1": 192, "symmetry": "B1", "allowed_in": "Raman", "gruneisen_parameter": 1.5, "slope_cm-1_per_GPa": 5.2, "kinetic_energy_and_motion": "Zn 69%, Sb 21%; stretches Zn–Sb"}, {"frequency_cm-1": 200, "symmetry": "E", "allowed_in": "Raman and infrared", "gruneisen_parameter": 1.89, "slope_cm-1_per_GPa": 6.8, "kinetic_energy_and_motion": "Zn 57%, Sb 41%; stretches Zn–Sb"}, {"frequency_cm-1": 206, "symmetry": "B2", "allowed_in": "Raman and infrared", "gruneisen_parameter": 1.76, "slope_cm-1_per_GPa": 6.5, "kinetic_energy_and_motion": "Sb 48%, Zn 46%; stretches Zn–Sb"}, {"frequency_cm-1": 217, "symmetry": "B1", "allowed_in": "Raman", "gruneisen_parameter": 1.38, "slope_cm-1_per_GPa": 5.4, "kinetic_energy_and_motion": "Ge 73%, Sb 26%; stretches Ge–Sb"}, {"frequency_cm-1": 218, "symmetry": "E", "allowed_in": "Raman and infrared", "gruneisen_parameter": 1.5, "slope_cm-1_per_GPa": 5.9, "kinetic_energy_and_motion": "Ge 64%, Sb 33%; stretches Ge–Sb"}, {"frequency_cm-1": 224, "symmetry": "B2", "allowed_in": "Raman and infrared", "gruneisen_parameter": 1.23, "slope_cm-1_per_GPa": 5.0, "kinetic_energy_and_motion": "Ge 55%, Sb 36%; stretches Ge–Sb"}, {"frequency_cm-1": 231, "symmetry": "E", "allowed_in": "Raman and infrared", "gruneisen_parameter": 1.19, "slope_cm-1_per_GPa": 4.9, "kinetic_energy_and_motion": "Ge 62%, Sb 33%; stretches Ge–Sb"}], "bulk_modulus_GPa": 56, "percent_change_of_axes_for_1_percent_of_volume": {"a": 0.34, "c": 0.32}}, "structure": {"cell": {"a": 6.089, "c": 12.104}, "sites": [["Zn", "4a", 0, 0, 0], ["Ge", "4b", 0, 0, 0.5], ["Sb", "8d", 0.2455, 0.25, 0.125]], "relaxed_in": "r²SCAN+rVV10", "starting_structure": "a calculated one, made by putting other elements into a structure from the Materials Project or the Crystallography Open Database and relaxing it with the learned potential PET-OMat"}, "ground_state": {"method": "r²SCAN+rVV10", "program": "dft", "energy_above_hull_meV_per_atom": 15, "magnetic_order": "none"}, "notes_on_the_results": {"notes": ["A separate calculation of its harmonic spectrum, by frozen waves, found no imaginary mode at its own wavevectors.", "The remaining notes are on the crystal's structure and ground state.", "In r²SCAN+rVV10, a gap as narrow as this crystal's is often half the real one, or less."]}, "run_times": {"this_property": ["r²SCAN+rVV10 relaxation in a fixed cell, 5 runs (8 atoms, 200 k-points): from 4 s (1 step) to 8 s (2 steps) on 16 vCPUs (AMD EPYC), summing to 31 s.", "r²SCAN+rVV10 finite-difference Γ-point phonons with their ground state, 4 runs (8 atoms): from 1.7 min (200 k-points) to 6.7 min (800 k-points) on 16 vCPUs (Intel Xeon), summing to 20 min.", "Together these used 5.5 vCPU-hours."]}}